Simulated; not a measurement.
{"formula": "K2PdHgH6", "space_group": "Fm-3m", "property": "Bader charges", "method": {"name": "r²SCAN, with Bader's analysis of the density", "program": "our DFT code", "known_error": "In our tests on over 100 crystals, our DFT code's and VASP's mean charges of an element differed by 0.01 e in the median, and by about 0.3 e at most, in perchlorates, where our DFT code's match a calculation with all the electrons."}, "notes": ["A Bader charge is not an oxidation state: in a salt it's usually smaller, and in an alloy it also counts how the atoms share the space.", "Our own script averages the atoms' charges, and gives any maximum of the density on a bond between two like atoms of a non-metal or metalloid to those atoms.", "The values leave out spin–orbit coupling.", "The remaining notes are on the crystal's structure and ground state.", "The gap in r²SCAN is typically 20 to 30% too narrow, by our tests.", "With spin–orbit coupling a gap in r²SCAN is usually too narrow, so it needn't be nearer the real one than the gap without."], "structure": {"cell": {"a": 8.337}, "sites": [["K", "8c", 0.25, 0.25, 0.25], ["Pd", "4a", 0, 0, 0], ["Hg", "4b", 0.5, 0.5, 0.5], ["H", "24e", 0.1972, 0, 0]], "relaxed_in": "r²SCAN", "starting_structure": "a calculated one from the Alexandria database"}, "values": {"mean_charges_e": {"K": 0.83, "Pd": 0.09, "Hg": -0.07, "H": -0.28}, "mean_basin_volumes_Å3": {"K": 20.8, "Pd": 19.1, "Hg": 32.9, "H": 8.6}}, "ground_state": {"method": "r²SCAN", "program": "our DFT code", "energy_above_hull_meV_per_atom": 35, "magnetic_order": "none"}, "run_times": {"this_property": ["Our DFT code, r²SCAN single point with Bader charges (10 atoms, 7×7×7 k-mesh): 8 s on 4 vCPUs (Intel Xeon)."]}}